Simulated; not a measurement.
{"formula": "Ta4WMo3", "space_group": "Pmmm", "property": "relaxed structure and formation energy", "method": {"name": "r²SCAN", "program": "dft", "known_error": "On alloys and other crystals with few anions or none in our tests, it missed measured formation enthalpies by 0.05 eV per atom and volumes by 1.5% on average. Its competing phases and elements may have used any of our builds. Put on one zero, their energies agreed within 0.13 meV per atom in nine of ten, but about one magnetic run in fifty ended in another state."}, "notes": ["A learned potential took the relaxation's first steps, and DFT finished it. No distortion of lower symmetry was looked for, except any that an order of spins or orbitals brings, so the crystal may be unstable against one.", "The values with spin–orbit coupling rest on a further run, with no atom moved. All the others leave it out.", "The hull is built from a list of measured and predicted phases of these elements, in the same method. Most of those were relaxed by a learned potential and then loosely by DFT, which in a few left the potential's cell as it was.", "In our tests the cohesive energies of 22 transition metals missed by 0.4 eV per atom on average, and a compound carries its elements' errors in proportion.", "The states at the Fermi level are averaged over about 0.1 eV.", "A label such as Ta1 counts that element's sites, in the structure's order.", "The formation energy is relative to bcc Ta, bcc W and bcc Mo.", "Our list of phases has no other structure of this formula, so none was compared."], "values": {"formation_energy_eV_per_atom": -0.171, "energy_above_hull_meV_per_atom": 7, "cohesive_energy_eV_per_atom": 7.26, "band_gap_eV": 0.0, "states_at_fermi_level_per_eV_per_atom": 0.67, "unenhanced_sommerfeld_coefficient_mJ_per_K2_per_mol_of_atoms": 1.59, "density_g_per_cm3": 14.88, "volume_Å3_per_atom": 16.67, "magnetic_order": "none", "formation_energy_with_spin_orbit_eV_per_atom": -0.176, "band_gap_with_spin_orbit_eV": 0.0, "states_at_fermi_level_with_spin_orbit_per_eV_per_atom": 0.67, "dimensions_of_bonding": 3, "is_polar": false, "nearest_neighbours_Å": {"Ta–Mo": 2.78, "Ta–W": 2.79}, "neighbours": {"Ta1": "4 Mo at 2.78 Å, 4 W at 2.79 Å and 6 Ta at 3.22 Å", "Ta2": "8 Mo at 2.79 Å and 6 Ta (4 at 3.21 and 2 at 3.22 Å)", "Ta3": "6 Mo (2 at 2.78 and 4 at 2.79 Å), 2 W at 2.80 Å and 6 Ta (2 at 3.21 and 4 at 3.22 Å)", "W": "8 Ta (4 at 2.79 and 4 at 2.80 Å), 4 Mo at 3.21 Å and 2 W at 3.22 Å", "Mo1": "8 Ta (4 at 2.78 and 4 at 2.79 Å) and 6 Mo at 3.22 Å", "Mo2": "8 Ta (2 at 2.78 and 6 at 2.79 Å), 2 W at 3.21 Å and 4 Mo at 3.22 Å"}, "lowest_mixture_of_other_formulas": [{"formula": "TaMo", "space_group": "Pm-3m", "share_of_atoms": 0.562, "formation_energy_eV_per_atom": -0.199, "structure_is_from": "OQMD"}, {"formula": "Ta4W4Mo", "space_group": "P-3m1", "share_of_atoms": 0.281, "formation_energy_eV_per_atom": -0.137, "structure_is_from": "our own calculations"}, {"formula": "Ta3Mo2", "space_group": "R-3m", "share_of_atoms": 0.156, "formation_energy_eV_per_atom": -0.177, "structure_is_from": "Alexandria"}], "energy_above_that_mixture_meV_per_atom": 7}, "structure": {"cell": {"a": 3.222, "b": 4.55, "c": 9.097}, "sites": [["Ta", "1a", 0, 0, 0], ["Ta", "1c", 0, 0, 0.5], ["Ta", "2r", 0, 0.5, 0.2511], ["W", "1f", 0.5, 0.5, 0], ["Mo", "1h", 0.5, 0.5, 0.5], ["Mo", "2s", 0.5, 0, 0.2495]], "relaxed_in": "r²SCAN", "before_relaxation": {"source": "a calculated one from the Alexandria database", "space_group": "Pmmm", "cell": {"a": 3.231, "b": 4.573, "c": 9.143}, "sites": [["Ta", "1a", 0, 0, 0], ["Ta", "1c", 0, 0, 0.5], ["Ta", "2r", 0, 0.5, 0.251], ["W", "1f", 0.5, 0.5, 0], ["Mo", "1h", 0.5, 0.5, 0.5], ["Mo", "2s", 0.5, 0, 0.2498]]}}, "notes_on_the_results": {"notes": ["The relaxed crystal is itself among the listed phases, one from Alexandria.", "No lower state came from starting with parallel or opposed spins."]}, "run_times": {"relaxation_and_ground_state": ["The learned potential PET-MAD, first guess at the structure, which DFT may not use (8 atoms): 18 s on 4 vCPUs (AMD EPYC).", "r²SCAN single point, 10 runs (8 atoms): from 8 s (240 k-points, light settings) to 20 s (240 k-points, spin-polarised, light settings) on 4 vCPUs (AMD EPYC), summing to 2.2 min.", "r²SCAN single point, 4 runs (16 atoms, spin-polarised, light settings): from 11 s (120 k-points) to 15 s (112 k-points) on 16 vCPUs, summing to 52 s.", "r²SCAN relaxation, 2 runs (8 atoms): 9 s (288 k-points, 6 steps) and 12 s (640 k-points, 4 steps) on 16 vCPUs (AMD EPYC).", "r²SCAN single point with band energies (8 atoms, 324 k-points, bands at 269 k-points): 11 s on 16 vCPUs (AMD EPYC).", "r²SCAN single point with density of states (8 atoms, 180 k-points, 1,440-point k-mesh for the density of states): 9 s on 16 vCPUs (AMD EPYC).", "r²SCAN+SOC single point with density of states (8 atoms, 180 k-points, 1,440-point k-mesh for the density of states): 26 s on 16 vCPUs (AMD EPYC).", "Together these used 42 vCPU-minutes."]}}